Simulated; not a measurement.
{"formula": "Zr2ZnAl", "space_group": "I4/mmm", "property": "orbital make-up of the electronic states", "method": {"name": "r²SCAN, with Löwdin's projections of the states", "program": "our DFT code", "known_error": "In our tests on 61 crystals, our DFT code and VASP agreed within 0.05 eV on a centre and 1 point on a share nine times in ten, but another choice of orbitals often changes a share by 10 to 60% of itself, and typically moves a centre by 0.1 eV, or by 0.3 for an early metal's d and 0.7 for a metal's p."}, "notes": ["Our DFT code projects the states on free atoms' orbitals, made orthogonal by Löwdin's method, and our own script averages over energy, so counts and shares are approximate.", "A shell's centre is the mean energy of the middle 80% of its filled states, over all its element's atoms, and its marks are the means around their 10% and 90% points. Its count includes its share of the bonds, so a formally empty shell has one too.", "In our tests against measurement (in arXiv:1505.05245 and arXiv:2007.11150), r²SCAN put the d states of Zn and Cd 1.6 to 3.2 eV too high.", "Energies are from the Fermi level, and states are counted down to −17 eV. A shell may have gaps between its marks, so its centre is a mean and needn't be a level. Weight in a distant band can pull a mark far out, and the centre too.", "Densities of states are of both spins, and are converged to about 5%, except beside narrow peaks and in dips. Those at the Fermi level are averaged over about 0.1 eV, so beside a steep edge they take in its tail.", "The rest of the states lies in shells that aren't named, such as most elements' outer s, or in no orbital, as between the atoms. Most metals' empty p shells aren't projected on, so their neighbours' counts and shares take in part of that weight."], "structure": {"cell": {"a": 4.335, "c": 8.003}, "sites": [["Zr", "4d", 0, 0.5, 0.25], ["Zn", "2a", 0, 0, 0], ["Al", "2b", 0, 0, 0.5]], "relaxed_in": "r²SCAN", "starting_structure": "a calculated one from the Alexandria database"}, "values": {"filled_shells": {"Zr 4d": {"electrons_per_atom": 3.3, "centre_eV": -1.72, "lower_mark_eV": -4.7, "upper_mark_eV": -0.3}, "Zn 3d": {"electrons_per_atom": 9.9, "centre_eV": -7.24, "lower_mark_eV": -7.3, "upper_mark_eV": -7.2}, "Al 3p": {"electrons_per_atom": 2.5, "centre_eV": -2.44, "lower_mark_eV": -5.5, "upper_mark_eV": -0.8}}, "states_at_the_fermi_level_per_eV_per_atom": 0.76, "mean_states_per_eV_per_atom_in_ranges_from_the_fermi_level": {"−1.5 to 0 eV": 0.79, "−0.3 to 0 eV": 0.67, "0 to 0.3 eV": 0.73, "0 to 1.5 eV": 0.55}, "shares_at_the_fermi_level_percent": {"Zr 4d": 80, "Al 3p": 10, "the rest": 9}, "states_at_the_fermi_level_per_eV_per_atom_of_its_element": {"Zr 4d": 1.21, "Zn 3d": 0.015, "Al 3p": 0.31}}, "ground_state": {"method": "r²SCAN", "program": "our DFT code", "energy_above_hull_meV_per_atom": 68, "magnetic_order": "none"}, "notes_on_the_results": {"notes": ["Within 1.5 eV of the Fermi level the density of states, per eV and atom and averaged over about 0.1 eV, is highest (1.13) at −0.95 eV. It stays above half of that from −1.63 to +0.42 eV, which reaches beyond those 1.5 eV. Within 1.5 eV of the Fermi level it is lowest (0.42) at +1.00 eV."]}, "run_times": {"this_property": ["Our DFT code, r²SCAN single point with density of states (4 atoms, 9×9×9 k-mesh, 17×17×17 k-mesh for the density of states): 32 s on 4 vCPUs (Intel Xeon)."]}}